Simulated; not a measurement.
{"formula": "Ca2LaAu", "space_group": "Pnma", "property": "orbital make-up of the electronic states", "method": {"name": "r²SCAN, with Löwdin's projections of the states", "program": "our DFT code", "known_error": "In our tests on 61 crystals, our DFT code and VASP agreed within 0.05 eV on a centre and 1 point on a share nine times in ten, but another choice of orbitals often changes a share by 10 to 60% of itself, and typically moves a centre by 0.1 eV, or by 0.3 for an early metal's d and 0.7 for a metal's p."}, "notes": ["Our DFT code projects the states on free atoms' orbitals, made orthogonal by Löwdin's method, and our own script averages over energy, so counts and shares are approximate.", "The values leave out spin–orbit coupling.", "The remaining notes are on the crystal's structure and ground state.", "r²SCAN can give a metal moments that are too large, or that the real one lacks, and can choose the wrong order."], "values": {"filled_shells": null, "shares_at_the_fermi_level_percent": null}, "structure": {"cell": {"a": 7.597, "b": 10.634, "c": 6.598}, "sites": [["Ca", "8d", 0.1738, 0.0638, 0.1694], ["La", "4c", 0.0305, 0.25, 0.635], ["Au", "4c", 0.3845, 0.25, 0.4294]], "relaxed_in": "r²SCAN", "starting_structure": "a calculated one from the Alexandria database"}, "ground_state": {"method": "r²SCAN", "program": "our DFT code", "energy_above_hull_meV_per_atom": 47, "magnetic_order": "ferromagnetic"}, "notes_on_the_results": {"notes": ["A run for this analysis departs from the ground state's: a moment differs by 0.17 μB. So one of the two isn't converged, or they are in different states. For that reason its figures, which follow, don't count as the crystal's values. Filled states per atom, of the shells that this analysis covers, with their centre, and in brackets their mean energies around the 10% and the 90% mark: La 5d, 2.7 electrons at −1.03 eV (−4.29 to −0.11); La 4f, 0.1 electrons at −1.71 eV (−4.99 to −0.08); Au 5d, 9.7 electrons at −4.94 eV (−5.17 to −4.77). Energies are from the Fermi level, and states are counted down to −12 eV, or −17 for La 5d. A shell may have gaps between its marks, and a little weight in a distant band can pull either one far out. The d shell of La is wide enough to take in part of its neighbours' states, so its count can be too high. The f shell of La is empty in the free atom, so what is counted in it is mixed in from other states, and depends much on the projection.", "A run for this analysis departs from the ground state's: a moment differs by 0.17 μB. So one of the two isn't converged, or they are in different states. For that reason its figures, which follow, don't count as the crystal's values. States at the Fermi level, per eV and per atom of each element: Ca 3d 0.501, La 5d 1.572, La 4f 0.106 and Au 5d 0.047. So the states there are 28% Ca 3d, 44% La 5d, 3% La 4f, 1% Au 5d and 23% in other orbitals. The d shells of Ca and La are wide enough to take in part of their neighbours' states, so their shares can be too high. All the states, of both spins, per eV and atom: 0.888 at the Fermi level. Below it they average 1.313 over 0.3 eV and 0.697 over 1.5 eV, and above it 0.924 and 1.329. Within 1.5 eV of the Fermi level, and averaged over about 0.1 eV, that density is highest (2.41) at the upper end of that range. It is lowest (0.38) at −1.20 eV."]}, "run_times": {"this_property": ["Our DFT code, r²SCAN single point with density of states, 8 runs (16 atoms, 630-point k-mesh for the density of states, spin-polarised): from 2.4 min to 20 min (both of those: 120 k-points) on 16 vCPUs, summing to 61 min.", "Of these, the runs added for the analysis of the shells (methods run: r²SCAN) used 7.6 vCPU-hours.", "Of these, the runs added for the analysis of the Fermi level (methods run: r²SCAN) used 8.7 vCPU-hours.", "A calculation may also rest on runs that weren't added for it."]}}